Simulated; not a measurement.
{"title": "A matched pair for the selective deposition of Ru: Ru(EtCp)₂, with no inhibitor, on Ru(0001) and on crystalline HfO₂", "precursor": "Ru(EtCp)₂ [bis(ethylcyclopentadienyl)ruthenium]", "co-reactant": "H₂ [hydrogen]", "series": ["Selective deposition: each precursor, with no inhibitor, on two surfaces. The first is bare Ru(0001), and the second is hydroxylated monoclinic HfO₂(-111), with 2.3 terminal OH and 2.3 bridging OH per nm²", "Selective deposition: Ru(EtCp)₂ [bis(ethylcyclopentadienyl)ruthenium], with no inhibitor, on two surfaces. The first is bare Ru(0001), and the second is each member in turn"], "method": "Plane-wave PAW DFT, on periodic slabs. Learned potentials quenched any glass and proposed the poses and paths, and r²SCAN+rVV10 refined the lowest, so it gives the structures, bond lengths and charges. The other functionals' energies are single points on those structures, with hybrids only where the slab has a gap. A lower pose or path may exist, and only a few sorts of first reaction were searched.", "known_errors": "Such calculations failed our test of whether they predict a measured selectivity. A kinetic rule, which we fixed beforehand, turned their energies into a call of growth on one surface, on the other, or with no selectivity. It was right for 22 of 50 published cases (44%), where always saying “no selectivity” is right for 25. Of the 25 selective cases it got 6 and had 3 backwards, and it called 9 of the other 25 selective. Where all the functionals agreed it was right for 19 of 38. On 24 further cases it got 11, as does that same guess. This tests the slabs, the energies and that rule together, and says nothing of any one energy's accuracy. The simpler comparisons of rates that are given here weren't tested themselves, and neither they nor the methods' agreement should be read as a forecast of whether or where a film grows. Each surface is one small, ideal patch, which is taken to stay as it is. A rate is that of the most reactive site that was found, however scarce, so a face with few such sites can seem as reactive as one with many. Steps, grain boundaries, dirt, later reactions, the precursor's decomposition in the gas and the growth of nuclei are left out, so a ratio of first steps' rates isn't a film's selectivity. This method's transition states missed our check against measurements: r²SCAN+rVV10 put 18 of 19, mostly of small molecules on silicon and metals, lower against the gas than experiments do, and was off by 0.38 eV on average (76% of their mean size, or 3.7 decades in a rate at 250 °C), and rev-vdW-DF2 by 0.30 eV (59%). A second check judged r²SCAN+rVV10's mean errors by pass marks that we fixed beforehand. Its measurements are mostly of small molecules, and its desorptions mostly of weakly bound ones, near 200 K. The 55 free-energy barriers to desorption from metals were 22% off, mostly too high, which passes, but is no better than guessing one value for all (rev-vdW-DF2 was 30% off, mostly too low, and misses). Without Au and Ag r²SCAN+rVV10's error is 32%, which would miss. The 31 on bare oxides and graphite were 18% off, which passes (rev-vdW-DF2 was 29% off, and misses). The 20 prefactors of desorption were 1.5 decades off, mostly too high, which only just passes, but is no better than guessing one value for all. The 16 free-energy barriers to a first reaction on metals were 26% off, mostly too low, which misses (rev-vdW-DF2 was 26% off, mostly too low, and misses). The 14 free-energy barriers to a layer's decomposition on metals were 51% off, mostly too high, which misses, and is no better than guessing one value for all (rev-vdW-DF2 was 50% off, and misses). The worst was four times too high, in a perfect layer that left its fragments no free site, and 3 more layers gave no value. The 10 chances that a precursor reacts at a collision were 4.2 decades off, too high in 8, which misses, and is no better than guessing one value for all (rev-vdW-DF2 was 4.0 decades off, too high in 8, and misses). About half of those references are our estimates from the dose that saturates a face, whereas the calculation is for its best site. The 12 chances that H₂ or CH₄ reacts at a collision with a metal were 1.6 decades off, too high in 12, which passes (rev-vdW-DF2 was 1.0 decades off, too high in 10, and passes). The 43 full layers' densities were 27% off, which misses. On metals the outcome was right for 42 of 43 molecules that react on heating, and 18 of 27 that leave whole, which misses. Another 5 of its slowest cases hadn't ended. No rate was checked for a precursor of Mo, Ru or Hf, on a native oxide, or for any precursor on a layer.", "definitions": "Energies are electronic ones, in eV, with no zero-point term. A binding energy, a top and a reaction energy count from the surface and the molecule apart, and are negative where they lie lower. A reaction's top is its highest saddle, or what stands in for one, and its products may lie higher still. Its barrier is that top above the whole molecule's bound state, as it's given. No barrier was searched between that state and the gas or a path's start, so the desorption barrier is taken as the binding's size. A reaction's values are those of the site where its path was followed, and its product may lie lower at another. A table of the fastest reaction's rates takes each method's own fastest at each temperature. A star marks what is bound to the surface, and ·H a molecule or ligand that has taken up a hydrogen.", "rates": {"about": "Rates are by transition-state theory, from each named method's energies on r²SCAN+rVV10's structures, with a value for each temperature. The spread is the range of the methods' logarithms. rev-vdW-DF2 and optB88-vdW are close kin, so their agreement shows little. Gases are ideal, with their translation, rigid rotation, symmetry number and spin. Calculated vibrations are r²SCAN+rVV10's harmonic ones, of the whole molecule and of the surface's light atoms that it engages. A small imaginary one counts as real, and any under 50 cm⁻¹ is raised to that. Estimated vibrations come from a rule of ours, which turns a gas's rigid motions into soft vibrations and is fitted to calculated ones, so their prefactors are only typical ones. On 919 calculated states, most of them outside that fit, it misses the free energy's thermal part by 12% on average (about 13-fold in a rate at 280 °C), and by far more with bulky ligands, so it's shifted to match a like calculated state where there is one. Every site is taken to cover 0.2 nm², to match the calculated one, to ignore its neighbours and to trap each molecule that strikes it while it's empty. Desorption follows from that by detailed balance. “At once” marks a constant over kT/h, about 10¹³ s⁻¹, where this theory fails and no spread is given. A reaction's rate is how fast an unreacted site is converted for good, if that were its only reaction. A product can fall back until its by-product leaves, or until a further step uses it up, which is assumed to take a second. Only the time that a site spends unreacted is counted, so a rate can exceed that step's. An H atom that splits off an arriving molecule on a metal is assumed not to return. The rate includes the wait for a molecule, so it can't exceed the collisions, and methods that all reach that limit may still differ on the barrier. Tunnelling, other conformers and a weakly bound molecule's free gliding are left out, so the spread isn't the whole error. These are single steps on an ideal face, and not rates of growth.", "celsius": [150, 250, 350], "pressures_Pa": {"precursor": 10, "co-reactant": 100}}, "surfaces": {"Ru(0001)": {"is": "bare Ru(0001)", "work_function_eV": {"r²SCAN+rVV10": 5.15}}, "crystalline HfO₂": {"is": "hydroxylated monoclinic HfO₂(-111), with 2.3 terminal OH and 2.3 bridging OH per nm²", "note": "A terminal OH can lean over to bridge two Hf at almost no change of energy, so an adsorbate can move it. On the like face of ZrO₂ every OH is bridging.", "slab's_band_edges_from_the_vacuum_eV": {"r²SCAN+rVV10": {"highest_filled": -7.01, "lowest_empty": -2.15}, "HSE06-D3(BJ)": {"highest_filled": -7.74, "lowest_empty": -1.76}}}}, "precursor_on_the_clean_surfaces": {"Ru(0001)": {"cell": "1.01 nm², 64 atoms before the gas, 3×3 k-points and 510 eV", "doubts": ["Some of these results are doubtful; see the notes after them."], "whole_molecule": {"held_by": "3 bonds between its Ru and the face's Ru and 5 bonds between its C and the face's Ru", "shortest_distances_Å": {"its Ru to the face's Ru": 2.56, "its C to the face's Ru": 2.14}, "its_most_stretched_bond": "Ru–C, by 114%", "bader_charge_of_the_bound_molecule_e": -0.38, "binding_energy_eV": {"r²SCAN+rVV10": -3.15, "rev-vdW-DF2": -2.7, "optB88-vdW": -2.62, "spread": "0.53 eV (17%)"}, "vibrations": "calculated", "desorption": {"log10_prefactor_per_second_at_250_C": 18.1, "log10_rate_constant_per_second": {"r²SCAN+rVV10": [-20.3, -13.0, -8.0], "rev-vdW-DF2": [-15.0, -8.6, -4.3], "optB88-vdW": [-14.0, -7.9, -3.7], "spread": [6.3, 5.1, 4.3]}}}, "fastest_reaction_by_r²SCAN+rVV10_at_250_C": {"equation": "Ru(EtCp)₂ → C₁₄H₁₇Ru* + H*, by C–H scission", "doubts": ["Its top is the highest structure on the lowest way through all that DFT's search calculated, and may be no true saddle.", "Some of these results are doubtful; see the notes after them."], "sort": "scission of one of its C–H bonds", "lengths_at_its_top_Å": {"C–H, parting": 1.44}, "bader_charge_of_the_gas's_atoms_at_its_end_e": -0.59, "barrier_eV": {"r²SCAN+rVV10": 0.21, "rev-vdW-DF2": 0.18, "optB88-vdW": 0.22, "spread": "0.04 eV (19%)"}, "reaction_energy_eV": {"r²SCAN+rVV10": -3.94, "rev-vdW-DF2": -3.44, "optB88-vdW": -3.31, "spread": "0.63 eV (16%)"}, "vibrations": "calculated", "log10_prefactor_per_second_at_250_C": 13.0, "notes_on_the_results": {"doubts": ["An approximate top stands in for its transition state, so its rate is rough.", "On its path the molecule comes near its periodic image, so the values include that contact."]}}, "log10_rate_of_the_fastest_reaction_per_site_per_second": {"r²SCAN+rVV10": [4.2, 4.1, 4.1], "rev-vdW-DF2": [4.2, 4.1, 4.1], "optB88-vdW": [4.2, 4.1, 4.1], "spread": [0.0, 0.0, 0.0]}, "other_reactions": [{"equation": "Ru(EtCp)₂ → Ru(EtCp)* + EtCp*", "no_result": "DFT followed it, but its top, its product or its rate was unsound, so its values are left out. As calculated it wasn't clearly faster than those that are given, though it might be."}], "notes_on_the_results": {"doubts": ["The bound molecule comes within 2.3 Å of its periodic image, so its energy includes that contact.", "The bound molecule has a bond far longer than in the gas (Ru–C, by 114%), so it's only loosely called whole. Its binding, and the barriers that count from it, are those of a molecule that has already opened or partly come apart."]}}, "crystalline HfO₂": {"cell": "1.31 nm², 126 atoms before the gas, 1×1 k-points and 540 eV", "whole_molecule": {"held_by": "1 bond between its C and the face's Hf", "shortest_distances_Å": {"its C to the face's Hf": 2.87}, "bader_charge_of_the_bound_molecule_e": 0.04, "binding_energy_eV": {"r²SCAN+rVV10": -1.15, "rev-vdW-DF2": -0.87, "optB88-vdW": -1.16, "HSE06-D3(BJ)": -1.29, "ωB97M-V": -1.2, "spread": "0.42 eV (37%)"}, "vibrations": "calculated", "desorption": {"log10_prefactor_per_second_at_250_C": 17.8, "log10_rate_constant_per_second": {"r²SCAN+rVV10": [5.4, 7.8, 9.4], "rev-vdW-DF2": [8.7, 10.5, 11.6], "optB88-vdW": [5.2, 7.6, 9.2], "HSE06-D3(BJ)": [3.7, 6.4, 8.2], "ωB97M-V": [4.7, 7.2, 8.9], "spread": [5.0, 4.1, 3.4]}}}, "fastest_reaction_by_r²SCAN+rVV10_at_250_C": {"equation": "O–H* + Ru(EtCp)₂ → O–Ru(EtCp)* + EtCpH", "doubts": ["Its rate, and any one energy for its whole equation, let the by-product leave as the product takes its settled form, which has more bonds to the face. No barrier to that was searched for, so the rate is an upper limit."], "sort": "exchange of its EtCp with the face's O–H", "lengths_at_its_top_Å": {"O–H, parting": 1.29, "H–C, forming": 1.32, "Ru–O, forming": 2.1}, "barrier_eV": {"r²SCAN+rVV10": 2.06, "rev-vdW-DF2": 1.98, "optB88-vdW": 1.9, "HSE06-D3(BJ)": 2.26, "ωB97M-V": 2.48, "spread": "0.58 eV (28%)"}, "vibrations": "calculated", "log10_prefactor_per_second_at_250_C": 12.7}, "log10_rate_of_the_fastest_reaction_per_site_per_second": {"r²SCAN+rVV10": [-11.5, -9.5, -8.1], "rev-vdW-DF2": [-13.8, -11.4, -9.7], "optB88-vdW": [-9.3, -7.7, -6.7], "HSE06-D3(BJ)": [-12.7, -10.0, -8.5], "ωB97M-V": [-15.9, -13.0, -11.1], "spread": [6.6, 5.3, 4.4]}, "other_reactions": [{"equation": "Ru(EtCp)₂ → Ru(EtCp)* + EtCp*", "doubts": ["Some of these results are doubtful; see the notes after them."], "r²SCAN+rVV10": {"reaction_energy_eV": 0.63}, "notes_on_the_results": {"doubts": ["At 250 °C its product mostly falls back.", "Its reaction energy is that of a lower form of the product, to which no way was calculated."]}}]}}, "co_reactant_on_the_clean_surface": {"Ru(0001)": {"cell": "1.01 nm², 64 atoms before the gas, 3×3 k-points and 510 eV", "doubts": ["Some of these results are doubtful; see the notes after them."], "whole_molecule": {"held_by": "2 bonds between its H and the face's Ru", "shortest_distances_Å": {"its H to the face's Ru": 1.7}, "its_most_stretched_bond": "H–H, by 28%", "bader_charge_of_the_bound_molecule_e": -0.07, "binding_energy_eV": {"r²SCAN+rVV10": -0.68, "rev-vdW-DF2": -0.51, "optB88-vdW": -0.43, "spread": "0.25 eV (37%)"}, "vibrations": "calculated", "desorption": {"log10_prefactor_per_second_at_250_C": 14.7, "log10_rate_constant_per_second": {"r²SCAN+rVV10": [7.1, 8.5, 9.5], "rev-vdW-DF2": [9.1, 10.2, 10.9], "optB88-vdW": [10.1, 11.0, 11.6], "spread": [3.0, 2.5, 2.1]}}}, "fastest_reaction_by_r²SCAN+rVV10_at_250_C": {"equation": "H₂ → H* + H*", "doubts": ["Some of these results are doubtful; see the notes after them."], "sort": "scission of its H–H bond", "lengths_at_its_top_Å": {"H–H, parting": 1.17}, "bader_charge_of_the_gas's_atoms_at_its_end_e": -0.56, "barrier_eV": {"r²SCAN+rVV10": 0.02, "rev-vdW-DF2": 0.03, "optB88-vdW": 0.04, "spread": "0.02 eV"}, "top_eV": {"r²SCAN+rVV10": -0.66, "rev-vdW-DF2": -0.48, "optB88-vdW": -0.38, "spread": "0.28 eV (42%)"}, "reaction_energy_eV": {"r²SCAN+rVV10": -1.38, "rev-vdW-DF2": -1.17, "optB88-vdW": -1.04, "spread": "0.34 eV (25%)"}, "vibrations": "calculated", "notes_on_the_results": {"doubts": ["By r²SCAN+rVV10 at 250 °C its H could return within a second, so its rate holds only if that H is carried off."]}}, "log10_rate_of_the_fastest_reaction_per_site_per_second": {"r²SCAN+rVV10": [6.3, 6.2, 6.2], "rev-vdW-DF2": [6.3, 6.2, 6.2], "optB88-vdW": [6.3, 6.2, 6.2], "spread": [0.0, 0.0, 0.0]}, "notes_on_the_results": {"doubts": ["The bound molecule has a bond far longer than in the gas (H–H, by 28%), so it's only loosely called whole."]}}}, "comparison": {"about": "These are calculated steps on ideal slabs, and no forecast of whether or where a film grows, even where the methods agree. A rule that we built on such steps called 22 of 50 published cases of selective deposition rightly (44%), where always saying “no selectivity” gets 25. What follows comes from the same states as the rates above. The precursor's uptake is how often an empty site gains it for at least a second. Where the bound molecule stays that long, every collision is assumed to count, less any that a calculated saddle before that state turns back. Otherwise it's the collisions times the chance of its likeliest reaction that leaves its central atom there. It has a range where a product can fall back or carry that atom off, or where the whole molecule, if it ignored its neighbours, would fill most sites but leaves within a second, as the further step that uses that state up takes a second or no time. Where r²SCAN+rVV10 has a by-product leave within that second, its calculated exit is the further step, and gives no range.", "log10_of_the_precursor's_uptake_on_Ru(0001)_over_that_on_crystalline HfO₂": {"r²SCAN+rVV10": [15.6, 13.6, 12.2], "rev-vdW-DF2": [18.0, 15.5, 13.8], "optB88-vdW": [13.4, 11.9, 10.8], "spread": [4.6, 3.6, 3.0]}, "at_250_C": "By r²SCAN+rVV10, on Ru(0001) the precursor binds by 3.2 eV and stays, and is assumed to be taken up at every collision, which is an upper limit, as any barrier on its way in is left out. On Ru(0001) its bound state already has a bond far longer than in the gas, and so is partly reacted. On crystalline HfO₂ the precursor is taken up by reacting (O–H* + Ru(EtCp)₂ → O–Ru(EtCp)* + EtCpH), at about 10^-9 s⁻¹. On crystalline HfO₂ part of that reaction's way has no calculated top, so the rate may be too high. Its calculated uptake is at least tenfold faster on Ru(0001) by all 3 methods."}}